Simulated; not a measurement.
{"formula": "K2SrBr2Cl2", "space_group": "C2/m", "property": "band gap", "method": {"name": "HSE06, without phonons or spin–orbit coupling, but for the values that name the coupling", "program": "dft"}, "notes": ["Coordinates of k are in the reciprocal axes of the conventional cell."], "structure": {"cell": {"a": 12.841, "b": 4.281, "c": 9.011, "beta": 117.59}, "sites": [["K", "4i", 0.3463, 0, 0.3167], ["Sr", "2a", 0, 0, 0], ["Br", "4i", 0.0756, 0, 0.367], ["Cl", "4i", 0.334, 0, 0.9364]], "relaxed_in": "r²SCAN+rVV10", "starting_structure": "a calculated one from the Alexandria database"}, "values": {"band_gap_eV": 5.69, "gap_type": "indirect", "valence_top_at": "zone-boundary point k = (1, 0, −0.5)", "conduction_bottom_at": "Γ", "least_direct_gap_eV": 5.73, "least_direct_gap_at": "Γ", "band_gap_with_spin_orbit_eV": 5.62}, "ground_state": {"method": "r²SCAN+rVV10", "program": "dft", "energy_above_hull_meV_per_atom": 50, "band_gap_eV": 5.1, "magnetic_order": "none"}, "notes_on_the_results": {"notes": ["The gap with spin–orbit coupling is HSE06's, less the 0.07 eV that the coupling takes from the gap in r²SCAN on this structure.", "In r²SCAN the coupling makes the gap direct."], "on_the_method": {"known_error": "In our tests on ten ionic halides to which it gave 4 to 6 eV, HSE06 was 1.1 to 2.6 eV narrower than the measured band gap."}}, "run_times": {"this_property": ["HSE06 single point (7 atoms, 24 k-points): 12 s on 16 vCPUs (Intel Xeon).", "r²SCAN single point, 2 runs (7 atoms): 4 s (48 k-points) and 25 s (200 k-points) on 4 vCPUs (Intel Xeon).", "r²SCAN single point with band energies, 3 runs (7 atoms, 48 k-points): from 5 s (bands at 21 k-points) to 28 s (bands at 89 k-points) on 4 vCPUs (Intel Xeon), summing to 46 s.", "r²SCAN+SOC single point with band energies (7 atoms, 48 k-points, with a search for the band edges over many further k-points): 15 s on 16 vCPUs (Intel Xeon).", "Together these used 12 vCPU-minutes.", "Of these, the runs added for a study of the band edges with spin–orbit coupling (methods run: r²SCAN, r²SCAN+SOC) used 9.0 vCPU-minutes.", "A calculation may also rest on runs that weren't added for it."]}}